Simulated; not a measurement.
{"material": "HfB₂ on AlSb(001)", "family": "semiconductors under one contact", "design": {"semiconductor": "AlSb", "face": "(001)", "contact": "HfB2"}, "name": "HfB₂ on AlSb(001)", "semiconductor": "AlSb", "semiconductor_face": "(001)", "contact": "HfB2", "contact_structure": "AlB₂ type", "contact_space_group": "P6/mmm", "spin": "none, so any magnetic order is left out", "terminating_element": null, "segregated_element": null, "method": "Periodic cells of alternating semiconductor and contact, each with two interfaces and its own orientation of the contact, which takes the strain. The learned potential PET-MAD chose each cell's endings and arrangement. Our DFT code then relaxed all but the semiconductor's middle in r²SCAN (PAW, 480 eV). A barrier joins r²SCAN's Fermi level to the bulk's HSE06 band edges through the electrostatic potential in that middle, with spin–orbit coupling in the valence edge. It and the interface energy are means of the cell's two interfaces. The interface energy is against the bulk semiconductor and the strained contact, whose strain energy is the learned potential's, at the chemical potentials given, which are in the middle of any range that is left free, and against the pure element for any added atoms. That with no reservoir has each cell at the potentials that favour it least, of those that the two crystals allow. A relaxation has settled once its forces are under 0.12 eV/Å and the next step promises under 0.03 eV, or once they are under 0.35 eV/Å and two steps have gained under 0.03 eV.", "check_against_measurements": {"summary": "The calculated electron barriers were compared with 84 published values, for cleanly laid metals and a few silicides on 16 semiconductors, and their difference between two semiconductors under one contact was 0.42 eV off (root mean square), or 0.38 eV without two partly finished cases. Diamond, SiC, GaN and ZnO were then set aside, as their barriers had been 0.6 to 1.2 eV off in separate checks of changing the contact, and on the other eleven it was 0.30 eV off, against 0.58 eV for predicting none, with barriers that were 0.16 eV too low on average, and nearly 0.4 eV on ZnS, ZnTe and CdTe. The difference between two contacts on one III–V crystal was worse than predicting none, and so was that between two nitrides or other such compounds on Si or Ge. On Ge, counting a later comparison, six of the seven contacts that were calculated under 0.35 eV measure 0.49 to 0.60. The ordered alloys, InAs, GaSb, AlSb, AlP, BP, BAs, BeTe, CdSe, the polar faces of CdS, compound contacts on any of these but Si and Ge, hole barriers, interface energies and the effect of changing the face are unchecked.", "properties": {"electron barrier": {"bar": "missed, with an error in a change of 0.42 eV, against a bar of 0.40 and 1.50 for predicting no change, once two partly finished cases are counted", "least_change_taken_as_resolved": "0.45 eV"}}, "failed": {"a barrier's change between two contacts on one III–V crystal": "an error in a change of 0.22 eV, against a bar of 0.40 and 0.17 for predicting no change", "a barrier's change between two nitrides or other such compounds on Si or Ge": "an error in a change of 0.36 eV, against a bar of 0.40 and 0.26 for predicting no change"}}, "notes": ["every interface is clean and at 0 K; the search lets the outer 3 to 4 Å of each crystal mix, which for a reactive metal can take up most or all of the contact, as that may be only 11 Å thick", "the search is short and can miss the lowest arrangement, and the barriers have no image lowering or band bending", "the k-mesh is shifted to leave out the zone's centre, so states at a band's very edge aren't sampled; a negative barrier means that the Fermi level lies in the band, and its size is rough", "VASP supplied the band edges' small steps from the k-mesh to the true extrema, and the spin–orbit shift"], "caution": "Some of these results are doubtful; see the notes after them.", "electron_barrier_eV": 0.86, "hole_barrier_eV": 0.71, "hse06_band_gap_eV": 1.57, "interface_energy_J_per_m2": 2.35, "interface_energy_with_no_reservoir_J_per_m2": 3.15, "values_are": "means over the cells", "cells_without_a_result": 0, "barrier_standard_error_eV": 0.09, "barrier_standard_error_is": "from the difference between a cell's two interfaces", "chemical_potentials_against_the_elements_eV": {"Al": -0.27, "Sb": -0.27, "Hf": -1.6, "B": -0.8}, "cells": [{"contact_face": "(10-10)", "contact_strains_percent": [4.5, 0.5], "area_angstrom2": 114.6, "formula": "Al49B100Hf60Sb56", "electron_barrier_eV": 0.92, "hole_barrier_eV": 0.65, "interface_energy_J_per_m2": 2.25, "rough_electron_barriers_at_the_semiconductors_upper_and_lower_faces_from_the_field_in_its_middle_eV": [0.86, 0.98], "k_mesh": [4, 2, 1], "largest_force_eV_per_angstrom": 0.039, "relaxation_settled": true, "thickest_mixed_layer_angstrom": 0.0, "contact_atoms": 160, "contact_atoms_over_3.6_angstrom_from_the_semiconductors": 126, "structure_from_the_learned_potential": {"lattice_angstrom": [[4.37, 8.74, 0.0], [-8.74, 8.74, 0.0], [3.46, -1.842, 42.027]], "species": ["Hf", "Hf", "Hf", "Hf", "Hf", "Hf", "Hf", "Hf", "Hf", "Hf", "B", "B", "B", "B", "B", "B", "B", "B", "B", "B", "B", "B", "B", "B", "B", "B", "B", "B", "B", "B", "Hf", "Hf", "Hf", "Hf", "Hf", "Hf", "Hf", "Hf", "Hf", "Hf", "Sb", "Al", "Sb", "Sb", "Sb", "Al", "Sb", "Sb", "Al", "Al", "Al", "Al", "Al", "Sb", "Sb", "Sb", "Sb", "Sb", "Sb", "Al", "Al", "Al", "Al", "Al", "Al", "Sb", "Sb", "Sb", "Sb", "Sb", "Sb", "Al", "Al", "Al", "Al", "Al", "Al", "Sb", "Sb", "Sb", "Sb", "Sb", "Sb", "Al", "Al", "Al", "Al", "Al", "Al", "Sb", "Sb", "Sb", "Sb", "Sb", "Sb", "Al", "Al", "Al", "Al", "Al", "Al", "Sb", "Sb", "Sb", "Sb", "Sb", "Sb", "Al", "Al", "Al", "Al", "Al", "Al", "Sb", "Sb", "Sb", "Sb", "Sb", "Sb", "Al", "Al", "Al", "Al", "Al", "Al", "Sb", "Sb", "Sb", "Sb", "Sb", "Sb", "Al", "Al", "Al", "Al", "Al", "Al", "Sb", "Sb", "Sb", "Sb", "Sb", "Sb", "Sb", "Sb", "Hf", "Hf", "Hf", "Hf", "Hf", "Hf", "Hf", "Hf", "Hf", "Hf", "B", "B", "B", "B", "B", "B", "B", "B", "B", "B", "B", "B", "B", "B", "B", "B", "B", "B", "B", "B", "Hf", "Hf", "Hf", "Hf", "Hf", "Hf", "Hf", "Hf", "Hf", "Hf", "B", "B", "B", "B", "B", "B", "B", "B", "B", "B", "B", "B", "B", "B", "B", "B", "B", "B", "B", "B", "Hf", "Hf", "Hf", "Hf", "Hf", "Hf", "Hf", "Hf", "Hf", "Hf", "B", "B", "B", "B", "B", "B", "B", "B", "B", "B", "B", "B", "B", "B", "B", "B", "B", "B", "B", "B", "Hf", "Hf", "Hf", "Hf", "Hf", "Hf", "Hf", "Hf", "Hf", "Hf", "B", "B", "B", "B", "B", "B", "B", "B", "B", "B", "B", "B", "B", "B", "B", "B", "B", "B", "B", "B"], "cartesian_positions_angstrom": [[-2.592, 7.088, -17.418], [1.346, 4.458, -17.412], [-1.712, 3.588, -17.413], [0.474, 7.962, -17.412], [-6.522, 9.698, -17.409], [-5.648, 6.208, -17.405], [3.533, 8.829, -17.409], [-3.461, 10.577, -17.4], [-4.337, 14.072, -17.399], [-0.4, 11.454, -17.397], [-4.557, 8.388, -16.522], [-0.623, 5.779, -16.518], [-1.492, 9.274, -16.509], [-3.246, 16.252, -16.507], [0.26, 2.266, -16.506], [2.436, 6.651, -16.506], [-3.677, 4.902, -16.495], [1.571, 10.137, -16.496], [-5.43, 11.879, -16.483], [-2.368, 12.759, -16.474], [0.904, 6.224, -15.673], [-4.775, 15.821, -15.668], [-1.268, 1.832, -15.661], [0.042, 9.696, -15.642], [-3.024, 8.839, -15.627], [-6.093, 7.94, -15.621], [-0.826, 13.199, -15.623], [-3.91, 12.321, -15.596], [-2.151, 5.34, -15.607], [-6.955, 11.444, -15.585], [-1.095, 7.524, -14.794], [-0.18, 4.032, -14.787], [-5.896, 13.649, -14.766], [-4.99, 10.069, -14.758], [1.165, 11.904, -14.766], [-4.12, 6.703, -14.757], [-2.804, 14.517, -14.748], [-8.04, 9.262, -14.75], [-1.939, 11.002, -14.735], [2.03, 8.394, -14.742], [-0.015, 9.661, -13.086], [-6.908, 11.4, -13.077], [-0.774, 13.328, -13.038], [-4.014, 12.22, -13.029], [0.706, 6.14, -13.021], [-2.199, 5.454, -12.992], [-4.611, 15.841, -12.971], [-1.123, 1.987, -12.943], [-3.045, 8.569, -12.921], [-6.013, 8.206, -12.895], [2.393, 6.449, -10.994], [1.494, 11.052, -10.808], [-1.145, 11.324, -10.88], [-2.317, 8.961, -10.215], [-2.143, 4.789, -10.156], [-6.521, 7.968, -10.14], [-6.496, 12.701, -10.135], [-2.206, 13.695, -9.872], [2.138, 8.719, -9.708], [0.048, 4.37, -8.622], [-4.31, 4.529, -8.502], [-4.417, 8.711, -8.588], [-4.412, 13.066, -8.466], [-8.628, 8.669, -8.476], [-0.196, 8.705, -8.454], [0.022, 2.19, -7.011], [-0.02, 6.501, -6.958], [-0.016, 10.985, -7.011], [-4.335, 6.634, -6.894], [-4.372, 10.867, -6.969], [-4.39, 15.253, -6.917], [-6.555, 6.555, -5.408], [-6.555, 10.925, -5.408], [2.185, 6.555, -5.408], [-2.185, 2.185, -5.408], [-2.185, 6.555, -5.408], [-2.185, 10.925, -5.408], [-6.555, 8.74, -3.863], [2.185, 4.37, -3.863], [2.185, 8.74, -3.863], [-2.185, 4.37, -3.863], [-2.185, 8.74, -3.863], [-2.185, 13.11, -3.863], [-4.37, 4.37, -2.318], [-4.37, 8.74, -2.318], [-4.37, 13.11, -2.318], [0.0, 0.0, -2.318], [0.0, 4.37, -2.318], [0.0, 8.74, -2.318], [-4.37, 6.555, -0.772], [-4.37, 10.925, -0.772], [-4.37, 15.295, -0.772], [0.0, 2.185, -0.772], [0.0, 6.555, -0.772], [0.0, 10.925, -0.772], [-2.185, 2.185, 0.772], [-2.185, 6.555, 0.772], [-2.185, 10.925, 0.772], [-6.555, 6.555, 0.772], [-6.555, 10.925, 0.772], [2.185, 6.555, 0.772], [-2.185, 4.37, 2.318], [-2.185, 8.74, 2.318], [-2.185, 13.11, 2.318], [-6.555, 8.74, 2.318], [2.185, 4.37, 2.318], [2.185, 8.74, 2.318], [0.0, 0.0, 3.863], [0.0, 4.37, 3.863], [0.0, 8.74, 3.863], [-4.37, 4.37, 3.863], [-4.37, 8.74, 3.863], [-4.37, 13.11, 3.863], [0.0, 2.185, 5.408], [0.0, 6.555, 5.408], [0.0, 10.925, 5.408], [-4.37, 6.555, 5.408], [-4.37, 10.925, 5.408], [-4.37, 15.295, 5.408], [-6.555, 6.392, 6.912], [-6.558, 11.079, 6.912], [2.173, 6.65, 6.939], [-2.191, 2.14, 6.978], [-2.18, 6.594, 6.977], [-2.174, 10.824, 6.939], [-6.553, 8.735, 8.129], [-2.182, 4.367, 8.481], [-2.19, 12.933, 8.55], [2.192, 4.539, 8.549], [-2.112, 8.744, 8.625], [2.119, 8.729, 8.627], [-4.529, 8.744, 9.786], [-8.575, 8.729, 9.79], [0.05, 12.998, 10.07], [-0.046, 4.481, 10.074], [-4.37, 13.104, 10.142], [0.006, 8.735, 10.489], [-5.297, 10.824, 11.343], [-3.442, 15.384, 11.346], [0.322, 2.127, 11.376], [-4.69, 6.607, 11.374], [-1.111, 6.358, 11.914], [1.109, 11.122, 11.907], [-2.159, 10.121, 12.214], [2.16, 7.353, 12.211], [-0.001, 8.735, 13.744], [-3.115, 7.777, 13.813], [3.111, 9.694, 13.813], [-6.141, 6.974, 13.876], [-6.974, 10.501, 13.876], [-2.186, 4.364, 13.88], [0.881, 5.209, 13.877], [-0.881, 12.262, 13.878], [-4.005, 11.405, 13.914], [-4.737, 14.811, 13.915], [-1.983, 10.04, 14.712], [1.982, 7.426, 14.714], [-5.033, 9.144, 14.744], [-8.079, 8.324, 14.745], [-5.914, 12.681, 14.751], [-2.827, 13.527, 14.751], [-0.222, 3.088, 14.77], [-4.149, 5.639, 14.77], [1.1, 10.919, 14.78], [-1.1, 6.546, 14.777], [-0.438, 10.475, 15.578], [0.436, 6.989, 15.578], [-3.507, 9.588, 15.601], [3.505, 7.878, 15.603], [-1.745, 2.622, 15.631], [-2.627, 6.103, 15.63], [-6.556, 8.733, 15.64], [1.305, 3.494, 15.649], [-1.306, 13.971, 15.648], [-4.371, 13.104, 15.672], [1.531, 9.179, 16.49], [-1.533, 8.292, 16.489], [-2.406, 11.781, 16.523], [2.404, 5.69, 16.523], [-4.592, 7.415, 16.531], [0.22, 1.316, 16.531], [-3.716, 3.911, 16.534], [-0.656, 4.818, 16.534], [-5.47, 10.915, 16.541], [-3.273, 15.297, 16.541], [-0.442, 10.467, 17.428], [0.442, 6.999, 17.428], [1.312, 3.495, 17.46], [-4.37, 13.103, 17.465], [-3.493, 9.596, 17.434], [-2.624, 6.111, 17.451], [-1.746, 2.614, 17.451], [3.493, 7.87, 17.435], [-6.555, 8.733, 17.458], [-1.313, 13.97, 17.46], [-1.966, 10.034, 18.326], [-1.093, 6.556, 18.328], [-0.219, 3.056, 18.343], [-5.901, 12.67, 18.347], [-5.024, 9.166, 18.338], [-4.153, 5.67, 18.342], [1.091, 10.911, 18.33], [1.965, 7.433, 18.326], [-8.088, 8.302, 18.338], [-2.841, 13.536, 18.347], [-3.058, 7.862, 19.227], [-2.186, 4.365, 19.23], [3.057, 9.613, 19.228], [-6.991, 10.485, 19.234], [-6.121, 6.988, 19.233], [-0.875, 12.219, 19.23], [-0.001, 8.738, 19.219], [0.874, 5.252, 19.228], [-4.81, 14.864, 19.23], [-3.932, 11.35, 19.231], [-1.966, 10.039, 20.125], [-1.092, 6.553, 20.123], [-0.218, 3.055, 20.13], [-5.9, 12.669, 20.131], [-5.023, 9.169, 20.128], [-4.152, 5.671, 20.129], [1.091, 10.915, 20.126], [1.965, 7.43, 20.123], [-8.087, 8.3, 20.128], [-2.841, 13.538, 20.131], [-3.494, 9.605, 21.025], [-2.624, 6.111, 21.022], [-1.75, 2.615, 21.027], [1.31, 3.492, 21.025], [-6.556, 8.734, 21.025], [-1.312, 13.974, 21.025], [-0.438, 10.478, 21.026], [0.436, 6.992, 21.021], [3.494, 7.865, 21.023], [-4.371, 13.104, 21.024], [-4.59, 7.424, 21.919], [-3.716, 3.924, 21.922], [1.529, 9.178, 21.921], [0.218, 1.309, 21.922], [-3.279, 15.294, 21.918], [-2.404, 11.791, 21.922], [-1.53, 8.3, 21.92], [-0.657, 4.806, 21.919], [2.402, 5.685, 21.916], [-5.462, 10.92, 21.921], [-3.493, 9.605, 22.817], [-2.624, 6.111, 22.811], [-1.749, 2.616, 22.822], [1.309, 3.493, 22.812], [-6.555, 8.734, 22.815], [-1.311, 13.975, 22.814], [-0.437, 10.479, 22.823], [0.437, 6.99, 22.812], [3.496, 7.864, 22.814], [-4.37, 13.106, 22.811], [-5.024, 9.168, 23.704], [-4.152, 5.672, 23.701], [1.09, 10.917, 23.72], [-0.22, 3.056, 23.71], [-8.085, 8.299, 23.705], [-2.842, 13.541, 23.7], [-1.965, 10.041, 23.718], [-1.097, 6.549, 23.699], [1.966, 7.429, 23.703], [-5.902, 12.67, 23.699]]}, "structure_relaxed_in_r2scan": {"lattice_angstrom": [[4.37, 8.74, 0.0], [-8.74, 8.74, 0.0], [3.459, -1.852, 42.056]], "species": ["Hf", "Hf", "Hf", "Hf", "Hf", "Hf", "Hf", "Hf", "Hf", "Hf", "B", "B", "B", "B", "B", "B", "B", "B", "B", "B", "B", "B", "B", "B", "B", "B", "B", "B", "B", "B", "Hf", "Hf", "Hf", "Hf", "Hf", "Hf", "Hf", "Hf", "Hf", "Hf", "Sb", "Al", "Sb", "Sb", "Sb", "Al", "Sb", "Sb", "Al", "Al", "Al", "Al", "Al", "Sb", "Sb", "Sb", "Sb", "Sb", "Sb", "Al", "Al", "Al", "Al", "Al", "Al", "Sb", "Sb", "Sb", "Sb", "Sb", "Sb", "Al", "Al", "Al", "Al", "Al", "Al", "Sb", "Sb", "Sb", "Sb", "Sb", "Sb", "Al", "Al", "Al", "Al", "Al", "Al", "Sb", "Sb", "Sb", "Sb", "Sb", "Sb", "Al", "Al", "Al", "Al", "Al", "Al", "Sb", "Sb", "Sb", "Sb", "Sb", "Sb", "Al", "Al", "Al", "Al", "Al", "Al", "Sb", "Sb", "Sb", "Sb", "Sb", "Sb", "Al", "Al", "Al", "Al", "Al", "Al", "Sb", "Sb", "Sb", "Sb", "Sb", "Sb", "Al", "Al", "Al", "Al", "Al", "Al", "Sb", "Sb", "Sb", "Sb", "Sb", "Sb", "Sb", "Sb", "Hf", "Hf", "Hf", "Hf", "Hf", "Hf", "Hf", "Hf", "Hf", "Hf", "B", "B", "B", "B", "B", "B", "B", "B", "B", "B", "B", "B", "B", "B", "B", "B", "B", "B", "B", "B", "Hf", "Hf", "Hf", "Hf", "Hf", "Hf", "Hf", "Hf", "Hf", "Hf", "B", "B", "B", "B", "B", "B", "B", "B", "B", "B", "B", "B", "B", "B", "B", "B", "B", "B", "B", "B", "Hf", "Hf", "Hf", "Hf", "Hf", "Hf", "Hf", "Hf", "Hf", "Hf", "B", "B", "B", "B", "B", "B", "B", "B", "B", "B", "B", "B", "B", "B", "B", "B", "B", "B", "B", "B", "Hf", "Hf", "Hf", "Hf", "Hf", "Hf", "Hf", "Hf", "Hf", "Hf", "B", "B", "B", "B", "B", "B", "B", "B", "B", "B", "B", "B", "B", "B", "B", "B", "B", "B", "B", "B"], "cartesian_positions_angstrom": [[-2.593, 7.094, -17.411], [1.347, 4.468, -17.402], [-1.709, 3.589, -17.404], [0.472, 7.968, -17.403], [-6.522, 9.701, -17.397], [-5.647, 6.213, -17.393], [3.537, 8.835, -17.403], [-3.463, 10.586, -17.386], [-4.339, 14.085, -17.389], [-0.394, 11.457, -17.385], [-4.56, 8.393, -16.498], [-0.622, 5.786, -16.501], [-1.497, 9.275, -16.495], [-3.248, 16.267, -16.491], [0.26, 2.276, -16.493], [2.437, 6.665, -16.495], [-3.669, 4.91, -16.482], [1.572, 10.134, -16.485], [-5.43, 11.89, -16.47], [-2.366, 12.769, -16.462], [0.9, 6.22, -15.668], [-4.769, 15.84, -15.667], [-1.26, 1.842, -15.664], [0.03, 9.699, -15.639], [-3.038, 8.837, -15.596], [-6.09, 7.956, -15.592], [-0.816, 13.203, -15.606], [-3.909, 12.335, -15.59], [-2.148, 5.352, -15.584], [-6.953, 11.449, -15.567], [-1.077, 7.542, -14.785], [-0.178, 4.029, -14.773], [-5.885, 13.655, -14.751], [-4.989, 10.079, -14.742], [1.171, 11.9, -14.754], [-4.12, 6.704, -14.75], [-2.808, 14.523, -14.724], [-8.061, 9.27, -14.73], [-1.926, 11.02, -14.708], [2.018, 8.401, -14.693], [-0.031, 9.68, -13.003], [-6.904, 11.432, -13.08], [-0.753, 13.333, -12.989], [-4.009, 12.199, -12.963], [0.708, 6.135, -12.996], [-2.159, 5.439, -13.036], [-4.64, 15.827, -12.927], [-1.141, 1.992, -12.894], [-3.042, 8.645, -12.976], [-6.014, 8.172, -12.898], [2.386, 6.414, -10.941], [1.541, 11.098, -10.771], [-1.098, 11.232, -10.73], [-2.294, 8.86, -10.218], [-2.104, 4.854, -10.174], [-6.532, 8.079, -10.137], [-6.474, 12.624, -10.155], [-2.192, 13.702, -9.984], [2.117, 8.716, -9.691], [0.068, 4.358, -8.63], [-4.306, 4.498, -8.566], [-4.402, 8.711, -8.574], [-4.37, 13.064, -8.496], [-8.64, 8.671, -8.467], [-0.198, 8.691, -8.42], [0.018, 2.189, -6.999], [-0.014, 6.479, -6.945], [-0.017, 10.985, -6.994], [-4.346, 6.6, -6.913], [-4.369, 10.879, -6.965], [-4.384, 15.243, -6.923], [-6.555, 6.555, -5.408], [-6.555, 10.925, -5.408], [2.185, 6.555, -5.408], [-2.185, 2.185, -5.408], [-2.185, 6.555, -5.408], [-2.185, 10.925, -5.408], [-6.555, 8.74, -3.863], [2.185, 4.37, -3.863], [2.185, 8.74, -3.863], [-2.185, 4.37, -3.863], [-2.185, 8.74, -3.863], [-2.185, 13.11, -3.863], [-4.37, 4.37, -2.318], [-4.37, 8.74, -2.318], [-4.37, 13.11, -2.318], [0.0, 0.0, -2.318], [0.0, 4.37, -2.318], [0.0, 8.74, -2.318], [-4.37, 6.555, -0.772], [-4.37, 10.925, -0.772], [-4.37, 15.295, -0.772], [0.0, 2.185, -0.772], [0.0, 6.555, -0.772], [0.0, 10.925, -0.772], [-2.185, 2.185, 0.772], [-2.185, 6.555, 0.772], [-2.185, 10.925, 0.772], [-6.555, 6.555, 0.772], [-6.555, 10.925, 0.772], [2.185, 6.555, 0.772], [-2.185, 4.37, 2.318], [-2.185, 8.74, 2.318], [-2.185, 13.11, 2.318], [-6.555, 8.74, 2.318], [2.185, 4.37, 2.318], [2.185, 8.74, 2.318], [0.0, 0.0, 3.863], [0.0, 4.37, 3.863], [0.0, 8.74, 3.863], [-4.37, 4.37, 3.863], [-4.37, 8.74, 3.863], [-4.37, 13.11, 3.863], [0.0, 2.185, 5.408], [0.0, 6.555, 5.408], [0.0, 10.925, 5.408], [-4.37, 6.555, 5.408], [-4.37, 10.925, 5.408], [-4.37, 15.295, 5.408], [-6.551, 6.411, 6.905], [-6.559, 11.066, 6.905], [2.173, 6.668, 6.938], [-2.194, 2.123, 6.976], [-2.176, 6.615, 6.976], [-2.173, 10.81, 6.939], [-6.555, 8.738, 8.134], [-2.184, 4.369, 8.412], [-2.156, 12.94, 8.501], [2.157, 4.537, 8.499], [-2.104, 8.749, 8.65], [2.106, 8.728, 8.65], [-4.53, 8.787, 9.792], [-8.579, 8.689, 9.793], [0.078, 12.982, 10.033], [-0.075, 4.499, 10.034], [-4.37, 13.108, 10.012], [0.002, 8.735, 10.572], [-5.298, 10.896, 11.322], [-3.442, 15.318, 11.324], [0.405, 2.14, 11.314], [-4.77, 6.597, 11.315], [-1.147, 6.268, 11.875], [1.146, 11.207, 11.869], [-2.169, 10.092, 12.268], [2.168, 7.369, 12.267], [-0.0, 8.733, 13.705], [-3.129, 7.75, 13.826], [3.124, 9.718, 13.825], [-6.142, 6.949, 13.907], [-6.971, 10.519, 13.907], [-2.187, 4.364, 13.91], [0.856, 5.239, 13.906], [-0.859, 12.224, 13.906], [-4.024, 11.367, 13.942], [-4.718, 14.839, 13.943], [-1.987, 10.031, 14.74], [1.984, 7.434, 14.741], [-5.042, 9.142, 14.753], [-8.072, 8.324, 14.754], [-5.914, 12.688, 14.762], [-2.829, 13.517, 14.763], [-0.221, 3.098, 14.779], [-4.153, 5.627, 14.778], [1.107, 10.913, 14.809], [-1.108, 6.55, 14.806], [-0.433, 10.472, 15.605], [0.431, 6.992, 15.604], [-3.507, 9.585, 15.625], [3.504, 7.88, 15.624], [-1.746, 2.623, 15.661], [-2.627, 6.102, 15.66], [-6.557, 8.733, 15.656], [1.305, 3.499, 15.662], [-1.307, 13.966, 15.662], [-4.371, 13.102, 15.674], [1.532, 9.181, 16.511], [-1.534, 8.284, 16.511], [-2.404, 11.787, 16.542], [2.402, 5.678, 16.542], [-4.591, 7.408, 16.546], [0.218, 1.317, 16.546], [-3.711, 3.919, 16.557], [-0.662, 4.805, 16.558], [-5.475, 10.912, 16.566], [-3.268, 15.293, 16.565], [-0.445, 10.462, 17.451], [0.443, 7.004, 17.449], [1.311, 3.495, 17.476], [-4.371, 13.103, 17.475], [-3.493, 9.594, 17.451], [-2.629, 6.112, 17.476], [-1.744, 2.612, 17.478], [3.49, 7.871, 17.452], [-6.556, 8.732, 17.473], [-1.313, 13.969, 17.476], [-1.966, 10.028, 18.349], [-1.094, 6.555, 18.352], [-0.22, 3.054, 18.369], [-5.902, 12.669, 18.367], [-5.025, 9.162, 18.358], [-4.153, 5.669, 18.368], [1.092, 10.91, 18.355], [1.964, 7.438, 18.348], [-8.088, 8.304, 18.358], [-2.841, 13.536, 18.367], [-3.061, 7.856, 19.25], [-2.186, 4.36, 19.256], [3.059, 9.61, 19.252], [-6.99, 10.483, 19.254], [-6.122, 6.982, 19.253], [-0.878, 12.22, 19.25], [-0.001, 8.733, 19.245], [0.875, 5.242, 19.25], [-4.81, 14.858, 19.248], [-3.931, 11.347, 19.248], [-1.967, 10.038, 20.154], [-1.092, 6.553, 20.154], [-0.218, 3.052, 20.163], [-5.9, 12.667, 20.16], [-5.024, 9.168, 20.157], [-4.154, 5.671, 20.16], [1.089, 10.912, 20.157], [1.965, 7.428, 20.152], [-8.088, 8.298, 20.156], [-2.842, 13.536, 20.159], [-3.494, 9.603, 21.051], [-2.623, 6.108, 21.05], [-1.75, 2.615, 21.056], [1.31, 3.49, 21.053], [-6.555, 8.733, 21.05], [-1.312, 13.973, 21.051], [-0.438, 10.476, 21.054], [0.435, 6.991, 21.048], [3.493, 7.864, 21.049], [-4.372, 13.103, 21.05], [-4.588, 7.422, 21.955], [-3.716, 3.922, 21.963], [1.527, 9.17, 21.965], [0.219, 1.301, 21.96], [-3.28, 15.289, 21.958], [-2.404, 11.79, 21.959], [-1.53, 8.299, 21.961], [-0.658, 4.799, 21.96], [2.4, 5.677, 21.956], [-5.461, 10.917, 21.96], [-3.493, 9.603, 22.85], [-2.626, 6.111, 22.844], [-1.75, 2.614, 22.857], [1.31, 3.49, 22.846], [-6.555, 8.73, 22.848], [-1.313, 13.978, 22.846], [-0.438, 10.478, 22.858], [0.436, 6.988, 22.846], [3.494, 7.859, 22.847], [-4.37, 13.103, 22.844], [-5.018, 9.165, 23.739], [-4.147, 5.671, 23.735], [1.092, 10.914, 23.757], [-0.218, 3.051, 23.747], [-8.086, 8.292, 23.737], [-2.844, 13.543, 23.733], [-1.968, 10.044, 23.753], [-1.099, 6.549, 23.742], [1.96, 7.426, 23.739], [-5.904, 12.669, 23.735]]}}, {"contact_face": "(10-11)", "contact_strains_percent": [4.5, -1.0], "area_angstrom2": 114.6, "formula": "Al54B93Hf48Sb48", "electron_barrier_eV": 0.84, "hole_barrier_eV": 0.73, "interface_energy_J_per_m2": 2.38, "rough_electron_barriers_at_the_semiconductors_upper_and_lower_faces_from_the_field_in_its_middle_eV": [0.68, 1.01], "k_mesh": [4, 2, 1], "largest_force_eV_per_angstrom": 0.098, "relaxation_settled": true, "thickest_mixed_layer_angstrom": 0.0, "contact_atoms": 141, "contact_atoms_over_3.6_angstrom_from_the_semiconductors": 94, "structure_from_the_learned_potential": {"lattice_angstrom": [[8.74, 0.0, 0.0], [0.0, 13.11, 0.0], [-2.162, 0.771, 38.354]], "species": ["B", "B", "B", "B", "B", "B", "B", "B", "Hf", "Hf", "Hf", "Hf", "Hf", "Hf", "Hf", "Hf", "B", "B", "B", "B", "B", "B", "B", "B", "B", "B", "B", "B", "B", "B", "B", "B", "Hf", "Hf", "Hf", "Hf", "Hf", "Hf", "Hf", "Hf", "B", "B", "B", "B", "B", "Al", "Al", "Al", "Al", "Al", "Al", "Sb", "Sb", "Sb", "Sb", "Sb", "Sb", "Al", "Al", "Al", "Al", "Al", "Al", "Sb", "Sb", "Sb", "Sb", "Sb", "Sb", "Al", "Al", "Al", "Al", "Al", "Al", "Sb", "Sb", "Sb", "Sb", "Sb", "Sb", "Al", "Al", "Al", "Al", "Al", "Al", "Sb", "Sb", "Sb", "Sb", "Sb", "Sb", "Al", "Al", "Al", "Al", "Al", "Al", "Sb", "Sb", "Sb", "Sb", "Sb", "Sb", "Al", "Al", "Al", "Al", "Al", "Al", "Sb", "Sb", "Sb", "Sb", "Sb", "Sb", "Al", "Al", "Al", "Al", "Al", "Al", "Sb", "Sb", "Sb", "Sb", "Sb", "Sb", "Al", "Al", "Al", "Al", "Al", "Al", "Sb", "Sb", "Sb", "Sb", "Sb", "Sb", "Al", "Al", "Al", "Al", "Al", "Al", "B", "B", "B", "B", "B", "B", "B", "B", "Hf", "Hf", "Hf", "Hf", "Hf", "Hf", "Hf", "Hf", "B", "B", "B", "B", "B", "B", "B", "B", "B", "B", "B", "B", "B", "B", "B", "B", "Hf", "Hf", "Hf", "Hf", "Hf", "Hf", "Hf", "Hf", "B", "B", "B", "B", "B", "B", "B", "B", "B", "B", "B", "B", "B", "B", "B", "B", "Hf", "Hf", "Hf", "Hf", "Hf", "Hf", "Hf", "Hf", "B", "B", "B", "B", "B", "B", "B", "B", "B", "B", "B", "B", "B", "B", "B", "B", "Hf", "Hf", "Hf", "Hf", "Hf", "Hf", "Hf", "Hf", "B", "B", "B", "B", "B", "B", "B", "B"], "cartesian_positions_angstrom": [[6.655, 4.421, -15.375], [6.651, 7.683, -15.362], [2.287, 9.315, -15.345], [2.287, 6.045, -15.367], [6.654, 1.14, -15.33], [2.271, 12.603, -15.32], [2.282, 2.797, -15.34], [6.636, 10.958, -15.264], [4.176, 4.418, -15.042], [8.55, 6.057, -15.039], [4.182, 7.667, -15.03], [8.54, 9.312, -15.005], [4.174, 1.147, -14.997], [8.554, 2.805, -14.965], [4.174, 10.96, -14.901], [8.55, 12.605, -14.893], [6.096, 6.046, -14.692], [1.729, 7.668, -14.683], [6.111, 2.791, -14.659], [1.697, 1.172, -14.618], [1.708, 4.429, -14.627], [1.715, 10.947, -14.59], [6.068, 9.309, -14.591], [6.091, 12.588, -14.521], [0.599, 7.659, -13.31], [4.97, 2.823, -13.311], [0.591, 1.201, -13.266], [4.97, 6.023, -13.299], [0.567, 4.523, -13.223], [0.596, 10.813, -13.198], [4.936, 9.194, -13.181], [4.899, 12.722, -13.147], [6.799, 1.158, -12.869], [2.373, 12.679, -12.866], [6.853, 7.661, -12.878], [6.799, 4.473, -12.876], [2.43, 9.204, -12.86], [2.491, 6.024, -12.856], [2.53, 2.808, -12.846], [6.884, 10.867, -12.704], [4.353, 7.618, -12.64], [4.383, 4.419, -12.644], [0.013, 9.23, -12.622], [0.004, 6.068, -12.631], [4.373, 1.2, -12.603], [0.024, 2.796, -11.866], [4.321, 10.96, -11.854], [0.467, 7.476, -11.111], [4.935, 2.668, -11.109], [4.901, 6.235, -11.082], [0.657, 11.068, -11.05], [6.861, 12.929, -10.292], [2.154, 4.445, -10.267], [6.484, 8.917, -10.202], [2.264, 0.16, -10.071], [6.534, 4.463, -9.883], [2.146, 9.095, -9.86], [4.564, 12.986, -8.685], [0.097, 13.136, -8.516], [4.212, 4.246, -8.474], [0.089, 4.413, -8.484], [8.572, 8.834, -8.457], [4.413, 8.7, -8.46], [4.384, 2.039, -6.991], [4.346, 6.49, -6.963], [4.396, 10.914, -6.973], [0.003, 2.21, -6.972], [-0.006, 6.604, -6.962], [-0.008, 10.995, -6.91], [6.555, 10.925, -5.408], [6.555, 2.185, -5.408], [6.555, 6.555, -5.408], [2.185, 10.925, -5.408], [2.185, 2.185, -5.408], [2.185, 6.555, -5.408], [6.555, 0.0, -3.863], [6.555, 4.37, -3.863], [6.555, 8.74, -3.863], [2.185, 0.0, -3.863], [2.185, 4.37, -3.863], [2.185, 8.74, -3.863], [0.0, 8.74, -2.318], [0.0, 13.11, -2.318], [0.0, 4.37, -2.318], [4.37, 8.74, -2.318], [4.37, 13.11, -2.318], [4.37, 4.37, -2.318], [0.0, 10.925, -0.772], [0.0, 2.185, -0.772], [0.0, 6.555, -0.772], [4.37, 10.925, -0.772], [4.37, 2.185, -0.772], [4.37, 6.555, -0.772], [2.185, 6.555, 0.772], [2.185, 10.925, 0.772], [2.185, 2.185, 0.772], [6.555, 6.555, 0.772], [6.555, 10.925, 0.772], [6.555, 2.185, 0.772], [2.185, 8.74, 2.318], [2.185, 0.0, 2.318], [2.185, 4.37, 2.318], [6.555, 8.74, 2.318], [6.555, 0.0, 2.318], [6.555, 4.37, 2.318], [4.37, 4.37, 3.863], [4.37, 8.74, 3.863], [4.37, 13.11, 3.863], [0.0, 4.37, 3.863], [0.0, 8.74, 3.863], [0.0, 13.11, 3.863], [4.37, 6.555, 5.408], [4.37, 10.925, 5.408], [4.37, 2.185, 5.408], [0.0, 6.555, 5.408], [0.0, 10.925, 5.408], [0.0, 2.185, 5.408], [6.548, 2.162, 6.952], [6.56, 6.549, 6.91], [6.554, 10.99, 6.953], [2.189, 2.189, 6.911], [2.178, 6.576, 6.952], [2.184, 10.857, 6.952], [2.217, -0.012, 8.425], [6.584, 8.748, 8.427], [2.199, 4.359, 8.458], [6.573, 4.379, 8.456], [2.182, 8.712, 8.609], [6.553, 0.026, 8.609], [4.389, 4.403, 9.971], [0.017, 4.343, 9.979], [0.113, 0.031, 10.019], [4.48, 8.709, 10.023], [8.652, 8.726, 10.095], [4.282, 0.013, 10.095], [4.177, 2.294, 11.58], [8.665, 10.994, 11.591], [4.29, 10.856, 11.593], [8.534, 6.45, 11.589], [0.001, 2.191, 11.612], [4.377, 6.544, 11.614], [2.042, 6.744, 12.993], [6.414, 1.973, 13.002], [6.425, 11.583, 13.067], [2.053, 10.248, 13.067], [2.034, 3.327, 13.075], [6.396, 5.368, 13.074], [6.852, 0.239, 14.448], [2.483, 8.485, 14.441], [2.495, 5.099, 14.474], [6.868, 3.616, 14.482], [6.866, 10.087, 14.622], [2.497, 11.749, 14.626], [6.862, 6.833, 14.649], [2.491, 1.886, 14.658], [4.416, 6.807, 14.829], [0.043, 1.915, 14.84], [0.033, 11.706, 14.86], [4.402, 10.135, 14.859], [0.025, 5.214, 14.864], [4.396, 3.507, 14.867], [0.012, 8.459, 14.885], [4.381, 0.266, 14.896], [1.901, 0.262, 15.125], [6.272, 8.463, 15.116], [1.906, 6.821, 15.19], [6.274, 1.9, 15.199], [6.268, 11.721, 15.259], [1.898, 10.117, 15.257], [1.895, 3.512, 15.27], [6.266, 5.205, 15.269], [5.147, 8.463, 16.609], [0.775, 0.264, 16.621], [0.777, 6.824, 16.617], [5.146, 1.9, 16.631], [0.757, 3.548, 16.638], [5.128, 5.174, 16.634], [0.764, 10.089, 16.645], [5.134, 11.75, 16.651], [7.047, 0.269, 16.96], [2.679, 8.456, 16.948], [2.674, 5.182, 16.955], [7.044, 3.537, 16.964], [7.045, 10.107, 17.011], [2.675, 11.732, 17.018], [2.675, 1.899, 17.026], [7.046, 6.82, 17.014], [4.571, 0.264, 17.344], [0.201, 8.461, 17.328], [4.573, 6.822, 17.32], [0.201, 1.897, 17.334], [0.201, 11.741, 17.338], [4.572, 10.1, 17.334], [4.571, 3.535, 17.332], [0.2, 5.18, 17.327], [7.829, 1.9, 18.759], [3.463, 0.265, 18.785], [7.831, 5.178, 18.751], [3.46, 3.542, 18.756], [7.833, 8.462, 18.76], [3.461, 6.823, 18.736], [7.83, 11.746, 18.768], [3.462, 10.095, 18.762], [5.365, 5.176, 19.106], [0.993, 3.54, 19.112], [5.364, 8.464, 19.104], [0.998, 6.821, 19.097], [5.364, 11.743, 19.134], [0.996, 10.103, 19.121], [5.367, 1.9, 19.126], [0.992, 0.263, 19.128], [7.27, 3.536, 19.466], [2.901, 1.897, 19.489], [7.273, 6.82, 19.465], [2.901, 5.178, 19.451], [7.27, 10.108, 19.479], [2.9, 8.464, 19.457], [7.267, 0.263, 19.484], [2.901, 11.739, 19.494], [6.168, 3.54, 20.891], [1.787, 1.903, 20.894], [6.164, 6.821, 20.859], [1.793, 5.182, 20.858], [6.158, 10.103, 20.887], [1.795, 8.46, 20.864], [6.162, 0.266, 20.923], [1.795, 11.737, 20.921], [3.701, 6.822, 21.204], [8.069, 5.179, 21.224], [3.696, 10.106, 21.251], [8.071, 8.462, 21.218], [3.696, 0.259, 21.277], [8.063, 11.742, 21.261], [3.702, 3.54, 21.225], [8.061, 1.902, 21.249], [5.608, 5.176, 21.581], [1.229, 3.546, 21.588], [5.6, 8.464, 21.578], [1.232, 6.817, 21.568], [5.596, 11.749, 21.638], [1.236, 10.109, 21.608], [5.608, 1.894, 21.627], [1.23, 0.254, 21.63]]}, "structure_relaxed_in_r2scan": {"lattice_angstrom": [[8.74, 0.0, 0.0], [0.0, 13.11, 0.0], [-2.21, 0.762, 38.404]], "species": ["B", "B", "B", "B", "B", "B", "B", "B", "Hf", "Hf", "Hf", "Hf", "Hf", "Hf", "Hf", "Hf", "B", "B", "B", "B", "B", "B", "B", "B", "B", "B", "B", "B", "B", "B", "B", "B", "Hf", "Hf", "Hf", "Hf", "Hf", "Hf", "Hf", "Hf", "B", "B", "B", "B", "B", "Al", "Al", "Al", "Al", "Al", "Al", "Sb", "Sb", "Sb", "Sb", "Sb", "Sb", "Al", "Al", "Al", "Al", "Al", "Al", "Sb", "Sb", "Sb", "Sb", "Sb", "Sb", "Al", "Al", "Al", "Al", "Al", "Al", "Sb", "Sb", "Sb", "Sb", "Sb", "Sb", "Al", "Al", "Al", "Al", "Al", "Al", "Sb", "Sb", "Sb", "Sb", "Sb", "Sb", "Al", "Al", "Al", "Al", "Al", "Al", "Sb", "Sb", "Sb", "Sb", "Sb", "Sb", "Al", "Al", "Al", "Al", "Al", "Al", "Sb", "Sb", "Sb", "Sb", "Sb", "Sb", "Al", "Al", "Al", "Al", "Al", "Al", "Sb", "Sb", "Sb", "Sb", "Sb", "Sb", "Al", "Al", "Al", "Al", "Al", "Al", "Sb", "Sb", "Sb", "Sb", "Sb", "Sb", "Al", "Al", "Al", "Al", "Al", "Al", "B", "B", "B", "B", "B", "B", "B", "B", "Hf", "Hf", "Hf", "Hf", "Hf", "Hf", "Hf", "Hf", "B", "B", "B", "B", "B", "B", "B", "B", "B", "B", "B", "B", "B", "B", "B", "B", "Hf", "Hf", "Hf", "Hf", "Hf", "Hf", "Hf", "Hf", "B", "B", "B", "B", "B", "B", "B", "B", "B", "B", "B", "B", "B", "B", "B", "B", "Hf", "Hf", "Hf", "Hf", "Hf", "Hf", "Hf", "Hf", "B", "B", "B", "B", "B", "B", "B", "B", "B", "B", "B", "B", "B", "B", "B", "B", "Hf", "Hf", "Hf", "Hf", "Hf", "Hf", "Hf", "Hf", "B", "B", "B", "B", "B", "B", "B", "B"], "cartesian_positions_angstrom": [[6.695, 4.436, -15.4], [6.696, 7.69, -15.383], [2.33, 9.312, -15.367], [2.334, 6.056, -15.383], [6.691, 1.154, -15.365], [2.316, 12.608, -15.338], [2.328, 2.804, -15.366], [6.68, 10.96, -15.285], [4.223, 4.43, -15.066], [8.592, 6.058, -15.053], [4.225, 7.683, -15.037], [8.586, 9.332, -15.011], [4.217, 1.153, -15.017], [8.595, 2.81, -14.996], [4.21, 10.972, -14.93], [8.589, 12.613, -14.926], [6.124, 6.052, -14.719], [1.754, 7.683, -14.709], [6.148, 2.804, -14.687], [1.736, 1.173, -14.647], [1.739, 4.433, -14.656], [1.755, 10.952, -14.613], [6.103, 9.327, -14.616], [6.127, 12.6, -14.546], [0.644, 7.665, -13.337], [5.016, 2.832, -13.335], [0.616, 1.214, -13.326], [5.018, 6.025, -13.326], [0.591, 4.519, -13.269], [0.638, 10.813, -13.206], [4.979, 9.222, -13.219], [4.92, 12.725, -13.206], [6.826, 1.165, -12.907], [2.382, 12.675, -12.874], [6.89, 7.668, -12.896], [6.846, 4.468, -12.894], [2.471, 9.219, -12.881], [2.526, 6.032, -12.859], [2.571, 2.812, -12.881], [6.941, 10.898, -12.729], [4.383, 7.631, -12.659], [4.419, 4.423, -12.67], [0.046, 9.214, -12.638], [0.035, 6.071, -12.667], [4.394, 1.214, -12.622], [0.047, 2.76, -11.943], [4.352, 10.979, -11.928], [0.463, 7.481, -11.164], [4.97, 2.69, -11.168], [4.952, 6.232, -11.137], [0.754, 10.995, -11.059], [6.739, 12.94, -10.285], [2.169, 4.38, -10.265], [6.519, 8.905, -10.192], [2.109, 0.138, -10.028], [6.444, 4.487, -9.822], [2.113, 8.988, -9.821], [4.454, 12.981, -8.701], [-0.026, 13.121, -8.494], [4.166, 4.28, -8.428], [0.099, 4.401, -8.49], [8.57, 8.827, -8.43], [4.441, 8.681, -8.463], [4.369, 2.041, -6.989], [4.338, 6.495, -6.925], [4.386, 10.909, -6.974], [-0.01, 2.208, -6.953], [-0.013, 6.591, -6.95], [-0.021, 10.986, -6.888], [6.555, 10.925, -5.408], [6.555, 2.185, -5.408], [6.555, 6.555, -5.408], [2.185, 10.925, -5.408], [2.185, 2.185, -5.408], [2.185, 6.555, -5.408], [6.555, 0.0, -3.863], [6.555, 4.37, -3.863], [6.555, 8.74, -3.863], [2.185, 0.0, -3.863], [2.185, 4.37, -3.863], [2.185, 8.74, -3.863], [0.0, 8.74, -2.318], [0.0, 13.11, -2.318], [0.0, 4.37, -2.318], [4.37, 8.74, -2.318], [4.37, 13.11, -2.318], [4.37, 4.37, -2.318], [0.0, 10.925, -0.772], [0.0, 2.185, -0.772], [0.0, 6.555, -0.772], [4.37, 10.925, -0.772], [4.37, 2.185, -0.772], [4.37, 6.555, -0.772], [2.185, 6.555, 0.772], [2.185, 10.925, 0.772], [2.185, 2.185, 0.772], [6.555, 6.555, 0.772], [6.555, 10.925, 0.772], [6.555, 2.185, 0.772], [2.185, 8.74, 2.318], [2.185, 0.0, 2.318], [2.185, 4.37, 2.318], [6.555, 8.74, 2.318], [6.555, 0.0, 2.318], [6.555, 4.37, 2.318], [4.37, 4.37, 3.863], [4.37, 8.74, 3.863], [4.37, 13.11, 3.863], [0.0, 4.37, 3.863], [0.0, 8.74, 3.863], [0.0, 13.11, 3.863], [4.37, 6.555, 5.408], [4.37, 10.925, 5.408], [4.37, 2.185, 5.408], [0.0, 6.555, 5.408], [0.0, 10.925, 5.408], [0.0, 2.185, 5.408], [6.546, 2.159, 6.96], [6.565, 6.555, 6.91], [6.554, 10.985, 6.963], [2.194, 2.181, 6.909], [2.176, 6.576, 6.961], [2.183, 10.859, 6.962], [2.214, -0.01, 8.414], [6.586, 8.745, 8.417], [2.207, 4.349, 8.435], [6.576, 4.384, 8.434], [2.171, 8.711, 8.603], [6.541, 0.022, 8.602], [4.396, 4.41, 9.951], [0.024, 4.318, 9.948], [0.114, 0.028, 10.013], [4.484, 8.704, 10.014], [8.636, 8.717, 10.1], [4.265, 0.013, 10.096], [4.171, 2.314, 11.55], [8.664, 10.996, 11.575], [4.294, 10.847, 11.576], [8.541, 6.409, 11.55], [-0.022, 2.191, 11.603], [4.352, 6.538, 11.6], [2.026, 6.741, 13.01], [6.395, 1.985, 13.017], [6.43, 11.576, 13.08], [2.059, 10.262, 13.076], [2.031, 3.301, 13.096], [6.396, 5.42, 13.098], [6.866, 0.245, 14.473], [2.495, 8.482, 14.46], [2.497, 5.099, 14.49], [6.868, 3.622, 14.497], [6.873, 10.092, 14.636], [2.505, 11.75, 14.642], [6.872, 6.834, 14.664], [2.503, 1.893, 14.672], [4.414, 6.808, 14.849], [0.048, 1.915, 14.859], [0.029, 11.705, 14.874], [4.4, 10.142, 14.871], [0.02, 5.202, 14.88], [4.393, 3.522, 14.883], [0.006, 8.466, 14.89], [4.377, 0.264, 14.898], [1.907, 0.26, 15.164], [6.278, 8.468, 15.158], [1.903, 6.816, 15.185], [6.275, 1.909, 15.195], [6.269, 11.725, 15.259], [1.902, 10.12, 15.257], [1.899, 3.512, 15.276], [6.269, 5.209, 15.274], [5.152, 8.465, 16.614], [0.783, 0.262, 16.628], [0.776, 6.821, 16.625], [5.148, 1.906, 16.638], [0.761, 3.545, 16.654], [5.132, 5.178, 16.652], [0.768, 10.092, 16.654], [5.139, 11.748, 16.661], [7.056, 0.269, 16.982], [2.687, 8.46, 16.962], [2.675, 5.176, 16.969], [7.047, 3.545, 16.98], [7.047, 10.102, 17.02], [2.675, 11.74, 17.028], [2.675, 1.9, 17.03], [7.046, 6.826, 17.017], [4.567, 0.267, 17.342], [0.197, 8.461, 17.327], [4.575, 6.826, 17.329], [0.203, 1.901, 17.342], [0.2, 11.742, 17.344], [4.571, 10.103, 17.339], [4.57, 3.54, 17.336], [0.199, 5.18, 17.332], [7.837, 1.9, 18.778], [3.473, 0.265, 18.802], [7.838, 5.18, 18.772], [3.47, 3.541, 18.774], [7.844, 8.46, 18.777], [3.468, 6.827, 18.751], [7.837, 11.746, 18.788], [3.467, 10.098, 18.782], [5.371, 5.176, 19.121], [1.0, 3.543, 19.123], [5.365, 8.466, 19.123], [1.005, 6.822, 19.105], [5.368, 11.744, 19.146], [1.001, 10.102, 19.134], [5.372, 1.899, 19.136], [0.992, 0.262, 19.147], [7.265, 3.539, 19.48], [2.897, 1.899, 19.499], [7.269, 6.819, 19.475], [2.898, 5.182, 19.463], [7.264, 10.105, 19.488], [2.895, 8.464, 19.468], [7.264, 0.267, 19.497], [2.895, 11.741, 19.502], [6.169, 3.545, 20.913], [1.786, 1.904, 20.913], [6.163, 6.823, 20.885], [1.796, 5.187, 20.882], [6.161, 10.098, 20.916], [1.794, 8.456, 20.891], [6.162, 0.268, 20.944], [1.795, 11.737, 20.944], [3.695, 6.826, 21.221], [8.063, 5.18, 21.24], [3.69, 10.107, 21.268], [8.064, 8.465, 21.237], [3.694, 0.258, 21.299], [8.059, 11.743, 21.281], [3.693, 3.544, 21.239], [8.055, 1.905, 21.27], [5.598, 5.183, 21.598], [1.217, 3.55, 21.6], [5.585, 8.463, 21.593], [1.219, 6.818, 21.582], [5.581, 11.744, 21.651], [1.226, 10.1, 21.621], [5.598, 1.9, 21.641], [1.217, 0.256, 21.64]]}}, {"contact_face": "(0001)", "contact_strains_percent": [-1.5, -5.2], "area_angstrom2": 95.5, "formula": "Al41B96Hf58Sb45", "electron_barrier_eV": 0.99, "hole_barrier_eV": 0.58, "interface_energy_J_per_m2": 2.35, "rough_electron_barriers_at_the_semiconductors_upper_and_lower_faces_from_the_field_in_its_middle_eV": [0.68, 1.3], "k_mesh": [4, 2, 1], "largest_force_eV_per_angstrom": 0.079, "relaxation_settled": true, "thickest_mixed_layer_angstrom": 0.0, "contact_atoms": 154, "contact_atoms_over_3.6_angstrom_from_the_semiconductors": 128, "structure_from_the_learned_potential": {"lattice_angstrom": [[4.37, 4.37, 0.0], [-13.11, 8.74, 0.0], [8.33, -2.031, 42.293]], "species": ["B", "B", "B", "B", "B", "B", "B", "B", "B", "B", "B", "B", "B", "B", "B", "B", "B", "B", "B", "B", "B", "B", "B", "B", "Hf", "Hf", "Hf", "Hf", "Hf", "Hf", "Hf", "Hf", "Hf", "Hf", "Hf", "Sb", "Al", "Sb", "Al", "Al", "Sb", "Sb", "Sb", "Al", "Al", "Sb", "Sb", "Sb", "Sb", "Sb", "Al", "Al", "Al", "Al", "Al", "Sb", "Sb", "Sb", "Sb", "Sb", "Al", "Al", "Al", "Al", "Al", "Sb", "Sb", "Sb", "Sb", "Sb", "Al", "Al", "Al", "Al", "Al", "Sb", "Sb", "Sb", "Sb", "Sb", "Al", "Al", "Al", "Al", "Al", "Sb", "Sb", "Sb", "Sb", "Sb", "Al", "Al", "Al", "Al", "Al", "Sb", "Sb", "Sb", "Sb", "Sb", "Al", "Al", "Al", "Al", "Al", "Sb", "Sb", "Sb", "Sb", "Sb", "Al", "Al", "Sb", "Sb", "Sb", "Al", "Sb", "Al", "Al", "Al", "Sb", "Hf", "Hf", "Hf", "Hf", "Hf", "Hf", "Hf", "Hf", "Hf", "Hf", "Hf", "B", "B", "B", "B", "B", "B", "B", "B", "B", "B", "B", "B", "B", "B", "B", "B", "B", "B", "B", "B", "B", "B", "B", "B", "Hf", "Hf", "Hf", "Hf", "Hf", "Hf", "Hf", "Hf", "Hf", "Hf", "Hf", "Hf", "B", "B", "B", "B", "B", "B", "B", "B", "B", "B", "B", "B", "B", "B", "B", "B", "B", "B", "B", "B", "B", "B", "B", "B", "Hf", "Hf", "Hf", "Hf", "Hf", "Hf", "Hf", "Hf", "Hf", "Hf", "Hf", "Hf", "B", "B", "B", "B", "B", "B", "B", "B", "B", "B", "B", "B", "B", "B", "B", "B", "B", "B", "B", "B", "B", "B", "B", "B", "Hf", "Hf", "Hf", "Hf", "Hf", "Hf", "Hf", "Hf", "Hf", "Hf", "Hf", "Hf"], "cartesian_positions_angstrom": [[-4.415, 5.042, -16.667], [-2.226, 7.229, -16.662], [-2.739, 5.557, -16.656], [-1.509, 4.33, -16.635], [-5.593, 6.228, -16.652], [-3.41, 8.418, -16.651], [-4.909, 3.346, -16.642], [-6.305, 9.134, -16.623], [-11.415, 7.693, -16.607], [-7.289, 5.735, -16.632], [-8.758, 11.581, -16.601], [-10.94, 9.397, -16.6], [-5.078, 7.906, -16.632], [0.934, 1.886, -16.601], [1.42, 3.601, -16.601], [-9.236, 9.879, -16.598], [3.119, 4.076, -16.594], [-0.77, 1.408, -16.592], [-8.011, 8.655, -16.595], [-1.99, 2.624, -16.598], [0.2, 4.82, -16.598], [-5.821, 10.84, -16.595], [-8.498, 6.953, -16.595], [0.682, 6.506, -16.597], [-12.647, 8.905, -14.918], [-3.236, 3.927, -14.936], [-10.487, 11.114, -14.907], [-6.716, 7.409, -14.906], [-1.121, 6.019, -14.895], [-0.278, 3.145, -14.873], [-7.506, 10.37, -14.869], [-9.698, 8.181, -14.854], [-4.606, 9.547, -14.853], [1.905, 5.312, -14.793], [-6.108, 4.524, -14.805], [-3.863, 6.734, -13.56], [-11.415, 7.791, -12.557], [0.229, 6.948, -12.552], [-6.611, 8.96, -12.519], [-1.703, 3.902, -12.504], [-9.287, 10.118, -12.479], [-7.96, 6.431, -12.47], [-0.223, 1.418, -12.428], [1.737, 3.446, -12.423], [-2.263, 6.871, -11.388], [-6.55, 4.805, -10.138], [2.138, 4.652, -10.108], [-2.112, 4.604, -9.981], [-10.956, 7.828, -9.933], [-6.482, 9.284, -9.865], [4.278, 4.214, -8.573], [-4.407, 4.408, -8.58], [-8.746, 8.659, -8.529], [0.058, 4.418, -8.477], [-4.226, 8.794, -8.477], [0.021, 2.12, -7.029], [-8.71, 6.557, -6.896], [-8.8, 10.847, -6.945], [0.006, 6.609, -6.952], [-4.361, 6.571, -6.982], [-6.555, 10.925, -5.408], [-2.185, 6.555, -5.408], [-6.555, 6.555, -5.408], [2.185, 2.185, -5.408], [-2.185, 2.185, -5.408], [-10.925, 8.74, -3.863], [-6.555, 4.37, -3.863], [-6.555, 8.74, -3.863], [2.185, 4.37, -3.863], [-2.185, 4.37, -3.863], [-4.37, 8.74, -2.318], [0.0, 4.37, -2.318], [-4.37, 4.37, -2.318], [-8.74, 8.74, -2.318], [-8.74, 13.11, -2.318], [-8.74, 6.555, -0.772], [0.0, 6.555, -0.772], [-4.37, 6.555, -0.772], [-8.74, 10.925, -0.772], [0.0, 2.185, -0.772], [-2.185, 6.555, 0.772], [2.185, 2.185, 0.772], [-2.185, 2.185, 0.772], [-6.555, 6.555, 0.772], [-6.555, 10.925, 0.772], [-6.555, 4.37, 2.318], [2.185, 4.37, 2.318], [-2.185, 4.37, 2.318], [-6.555, 8.74, 2.318], [-10.925, 8.74, 2.318], [0.0, 4.37, 3.863], [-8.74, 8.74, 3.863], [-8.74, 13.11, 3.863], [-4.37, 4.37, 3.863], [-4.37, 8.74, 3.863], [0.0, 6.555, 5.408], [-8.74, 10.925, 5.408], [0.0, 2.185, 5.408], [-4.37, 6.555, 5.408], [-8.74, 6.555, 5.408], [2.161, 2.122, 6.981], [-6.561, 6.553, 6.972], [-6.568, 10.924, 6.933], [-2.175, 2.223, 6.981], [-2.162, 6.622, 6.959], [2.796, 4.342, 8.346], [-11.734, 8.639, 8.411], [-6.381, 8.767, 8.454], [-2.266, 4.458, 8.469], [-6.458, 4.412, 8.553], [-4.235, 8.701, 10.05], [-4.369, 4.626, 10.181], [-9.563, 10.207, 10.889], [-8.643, 6.872, 11.001], [0.245, 2.214, 11.002], [-11.754, 7.924, 11.02], [0.291, 6.466, 11.026], [-6.96, 9.211, 11.016], [2.629, 4.272, 11.015], [-1.557, 4.412, 11.026], [-4.322, 6.824, 12.029], [-3.635, 4.044, 13.291], [-6.509, 4.699, 13.291], [-10.113, 8.332, 13.317], [0.042, 0.342, 13.34], [2.221, 2.532, 13.338], [-5.027, 9.685, 13.351], [-7.919, 10.52, 13.357], [-1.503, 6.192, 13.382], [-7.132, 7.56, 13.394], [1.496, 5.436, 13.406], [-0.725, 3.275, 13.461], [-8.914, 7.103, 15.066], [-6.235, 10.992, 15.063], [-8.426, 8.807, 15.068], [-9.649, 10.033, 15.065], [-11.352, 9.551, 15.068], [-9.167, 11.735, 15.068], [0.265, 6.665, 15.092], [-7.46, 12.221, 15.074], [-4.819, 5.19, 15.109], [-3.158, 5.704, 15.107], [-2.416, 2.778, 15.098], [-5.494, 8.055, 15.11], [-0.219, 4.969, 15.103], [1.012, 3.734, 15.096], [0.532, 2.029, 15.094], [-3.827, 8.566, 15.117], [-0.944, 7.875, 15.116], [-1.174, 1.548, 15.098], [2.719, 4.213, 15.095], [-7.704, 5.885, 15.112], [-6.722, 9.285, 15.103], [-2.642, 7.379, 15.125], [-1.938, 4.486, 15.12], [-6.005, 6.378, 15.129], [-7.955, 10.522, 16.832], [-5.045, 9.794, 16.856], [-10.138, 8.335, 16.827], [-7.232, 7.607, 16.857], [-4.325, 6.883, 16.895], [-1.419, 6.163, 16.867], [1.497, 5.434, 16.844], [-6.51, 4.698, 16.881], [-3.606, 3.977, 16.871], [-0.687, 3.247, 16.846], [2.239, 2.511, 16.834], [0.054, 0.326, 16.835], [-7.474, 12.224, 18.603], [-8.934, 7.127, 18.617], [-9.66, 10.038, 18.602], [-6.749, 9.312, 18.618], [-3.838, 8.585, 18.637], [-0.924, 7.854, 18.637], [-2.381, 2.757, 18.619], [-6.024, 6.399, 18.638], [-3.108, 5.669, 18.636], [-0.196, 4.942, 18.619], [2.72, 4.214, 18.604], [0.535, 2.028, 18.605], [-6.26, 11.01, 18.611], [-7.72, 5.912, 18.632], [-8.446, 8.824, 18.611], [-5.537, 8.099, 18.632], [-2.621, 7.369, 18.64], [0.291, 6.64, 18.625], [-1.164, 1.541, 18.609], [-4.808, 5.182, 18.64], [-1.893, 4.455, 18.626], [1.021, 3.727, 18.607], [-9.173, 11.738, 18.602], [-11.358, 9.552, 18.601], [-7.961, 10.525, 20.375], [-5.05, 9.799, 20.392], [-10.146, 8.34, 20.375], [-7.235, 7.614, 20.393], [-4.322, 6.886, 20.398], [-1.408, 6.158, 20.397], [1.505, 5.43, 20.38], [-6.507, 4.701, 20.403], [-3.593, 3.972, 20.396], [-0.68, 3.245, 20.38], [2.235, 2.514, 20.369], [0.05, 0.329, 20.374], [-7.475, 12.223, 22.136], [-8.933, 7.127, 22.156], [-9.66, 10.039, 22.134], [-6.748, 9.312, 22.156], [-3.835, 8.585, 22.17], [-0.922, 7.857, 22.171], [-2.379, 2.759, 22.152], [-6.02, 6.401, 22.171], [-3.106, 5.673, 22.17], [-0.193, 4.944, 22.153], [2.718, 4.215, 22.132], [0.534, 2.031, 22.132], [-6.261, 11.01, 22.148], [-7.718, 5.913, 22.168], [-8.446, 8.825, 22.148], [-5.533, 8.098, 22.168], [-2.619, 7.37, 22.173], [0.294, 6.642, 22.16], [-1.165, 1.545, 22.138], [-4.804, 5.185, 22.172], [-1.891, 4.457, 22.16], [1.021, 3.73, 22.137], [-9.174, 11.737, 22.13], [-11.358, 9.553, 22.13], [-7.968, 10.528, 23.906], [-5.054, 9.806, 23.935], [-10.15, 8.347, 23.907], [-7.24, 7.623, 23.938], [-4.321, 6.889, 23.947], [-1.397, 6.152, 23.942], [1.511, 5.425, 23.914], [-6.505, 4.704, 23.947], [-3.584, 3.968, 23.936], [-0.672, 3.242, 23.912], [2.234, 2.516, 23.881], [0.048, 0.332, 23.871]]}, "structure_relaxed_in_r2scan": {"lattice_angstrom": [[4.37, 4.37, 0.0], [-13.11, 8.74, 0.0], [8.363, -2.055, 42.388]], "species": ["B", "B", "B", "B", "B", "B", "B", "B", "B", "B", "B", "B", "B", "B", "B", "B", "B", "B", "B", "B", "B", "B", "B", "B", "Hf", "Hf", "Hf", "Hf", "Hf", "Hf", "Hf", "Hf", "Hf", "Hf", "Hf", "Sb", "Al", "Sb", "Al", "Al", "Sb", "Sb", "Sb", "Al", "Al", "Sb", "Sb", "Sb", "Sb", "Sb", "Al", "Al", "Al", "Al", "Al", "Sb", "Sb", "Sb", "Sb", "Sb", "Al", "Al", "Al", "Al", "Al", "Sb", "Sb", "Sb", "Sb", "Sb", "Al", "Al", "Al", "Al", "Al", "Sb", "Sb", "Sb", "Sb", "Sb", "Al", "Al", "Al", "Al", "Al", "Sb", "Sb", "Sb", "Sb", "Sb", "Al", "Al", "Al", "Al", "Al", "Sb", "Sb", "Sb", "Sb", "Sb", "Al", "Al", "Al", "Al", "Al", "Sb", "Sb", "Sb", "Sb", "Sb", "Al", "Al", "Sb", "Sb", "Sb", "Al", "Sb", "Al", "Al", "Al", "Sb", "Hf", "Hf", "Hf", "Hf", "Hf", "Hf", "Hf", "Hf", "Hf", "Hf", "Hf", "B", "B", "B", "B", "B", "B", "B", "B", "B", "B", "B", "B", "B", "B", "B", "B", "B", "B", "B", "B", "B", "B", "B", "B", "Hf", "Hf", "Hf", "Hf", "Hf", "Hf", "Hf", "Hf", "Hf", "Hf", "Hf", "Hf", "B", "B", "B", "B", "B", "B", "B", "B", "B", "B", "B", "B", "B", "B", "B", "B", "B", "B", "B", "B", "B", "B", "B", "B", "Hf", "Hf", "Hf", "Hf", "Hf", "Hf", "Hf", "Hf", "Hf", "Hf", "Hf", "Hf", "B", "B", "B", "B", "B", "B", "B", "B", "B", "B", "B", "B", "B", "B", "B", "B", "B", "B", "B", "B", "B", "B", "B", "B", "Hf", "Hf", "Hf", "Hf", "Hf", "Hf", "Hf", "Hf", "Hf", "Hf", "Hf", "Hf"], "cartesian_positions_angstrom": [[-4.451, 5.056, -16.711], [-2.255, 7.254, -16.709], [-2.77, 5.57, -16.703], [-1.545, 4.351, -16.667], [-5.634, 6.248, -16.698], [-3.443, 8.448, -16.699], [-4.939, 3.368, -16.707], [-6.338, 9.157, -16.654], [-11.452, 7.712, -16.617], [-7.323, 5.76, -16.694], [-8.79, 11.6, -16.608], [-10.974, 9.415, -16.604], [-5.121, 7.934, -16.686], [0.899, 1.908, -16.617], [1.383, 3.619, -16.614], [-9.27, 9.9, -16.612], [3.082, 4.096, -16.601], [-0.802, 1.426, -16.61], [-8.035, 8.672, -16.62], [-2.029, 2.653, -16.626], [0.157, 4.844, -16.625], [-5.849, 10.853, -16.619], [-8.528, 6.972, -16.63], [0.646, 6.532, -16.63], [-12.693, 8.926, -14.907], [-3.284, 3.956, -14.983], [-10.527, 11.132, -14.909], [-6.738, 7.412, -14.955], [-1.162, 6.069, -14.97], [-0.332, 3.164, -14.91], [-7.531, 10.374, -14.897], [-9.725, 8.195, -14.894], [-4.608, 9.553, -14.921], [1.858, 5.345, -14.838], [-6.14, 4.542, -14.886], [-3.894, 6.772, -13.529], [-11.257, 7.939, -12.528], [0.196, 6.844, -12.576], [-6.532, 8.91, -12.527], [-1.827, 3.907, -12.51], [-9.23, 10.153, -12.487], [-8.144, 6.559, -12.516], [-0.051, 1.583, -12.448], [1.99, 3.652, -12.408], [-2.319, 6.926, -11.312], [-6.502, 4.884, -10.108], [2.197, 4.774, -10.03], [-2.129, 4.62, -9.975], [-10.958, 7.799, -9.892], [-6.467, 9.262, -9.857], [4.288, 4.198, -8.519], [-4.408, 4.346, -8.552], [-8.736, 8.627, -8.525], [0.076, 4.367, -8.493], [-4.182, 8.766, -8.476], [0.023, 2.105, -7.002], [-8.708, 6.53, -6.887], [-8.794, 10.807, -6.928], [0.007, 6.552, -6.941], [-4.358, 6.541, -6.974], [-6.555, 10.925, -5.408], [-2.185, 6.555, -5.408], [-6.555, 6.555, -5.408], [2.185, 2.185, -5.408], [-2.185, 2.185, -5.408], [-10.925, 8.74, -3.863], [-6.555, 4.37, -3.863], [-6.555, 8.74, -3.863], [2.185, 4.37, -3.863], [-2.185, 4.37, -3.863], [-4.37, 8.74, -2.318], [0.0, 4.37, -2.318], [-4.37, 4.37, -2.318], [-8.74, 8.74, -2.318], [-8.74, 13.11, -2.318], [-8.74, 6.555, -0.772], [0.0, 6.555, -0.772], [-4.37, 6.555, -0.772], [-8.74, 10.925, -0.772], [0.0, 2.185, -0.772], [-2.185, 6.555, 0.772], [2.185, 2.185, 0.772], [-2.185, 2.185, 0.772], [-6.555, 6.555, 0.772], [-6.555, 10.925, 0.772], [-6.555, 4.37, 2.318], [2.185, 4.37, 2.318], [-2.185, 4.37, 2.318], [-6.555, 8.74, 2.318], [-10.925, 8.74, 2.318], [0.0, 4.37, 3.863], [-8.74, 8.74, 3.863], [-8.74, 13.11, 3.863], [-4.37, 4.37, 3.863], [-4.37, 8.74, 3.863], [0.0, 6.555, 5.408], [-8.74, 10.925, 5.408], [0.0, 2.185, 5.408], [-4.37, 6.555, 5.408], [-8.74, 6.555, 5.408], [2.169, 2.144, 6.964], [-6.566, 6.55, 6.963], [-6.56, 10.924, 6.918], [-2.182, 2.239, 6.962], [-2.157, 6.636, 6.95], [2.805, 4.36, 8.333], [-11.737, 8.664, 8.353], [-6.451, 8.761, 8.434], [-2.222, 4.472, 8.443], [-6.446, 4.419, 8.543], [-4.275, 8.631, 9.951], [-4.338, 4.657, 10.137], [-9.525, 10.254, 10.861], [-8.607, 6.781, 10.993], [0.218, 2.227, 10.964], [-11.665, 8.062, 10.966], [0.259, 6.491, 10.996], [-6.991, 9.102, 11.02], [2.509, 4.311, 10.988], [-1.625, 4.408, 11.028], [-4.301, 6.817, 11.965], [-3.648, 4.074, 13.331], [-6.515, 4.702, 13.375], [-10.099, 8.327, 13.307], [0.042, 0.338, 13.322], [2.225, 2.524, 13.335], [-5.001, 9.668, 13.397], [-7.917, 10.508, 13.353], [-1.515, 6.217, 13.399], [-7.12, 7.532, 13.427], [1.49, 5.452, 13.391], [-0.717, 3.277, 13.448], [-8.911, 7.104, 15.083], [-6.231, 10.988, 15.064], [-8.42, 8.803, 15.074], [-9.646, 10.032, 15.064], [-11.347, 9.545, 15.05], [-9.161, 11.731, 15.06], [0.267, 6.667, 15.094], [-7.457, 12.217, 15.066], [-4.824, 5.186, 15.12], [-3.15, 5.702, 15.127], [-2.412, 2.788, 15.092], [-5.503, 8.062, 15.142], [-0.224, 4.974, 15.1], [1.016, 3.738, 15.083], [0.533, 2.031, 15.085], [-3.824, 8.57, 15.13], [-0.939, 7.871, 15.15], [-1.172, 1.548, 15.087], [2.722, 4.215, 15.081], [-7.706, 5.891, 15.159], [-6.723, 9.285, 15.112], [-2.634, 7.382, 15.131], [-1.932, 4.491, 15.125], [-6.01, 6.375, 15.141], [-7.959, 10.526, 16.855], [-5.048, 9.79, 16.88], [-10.139, 8.336, 16.85], [-7.226, 7.609, 16.881], [-4.322, 6.88, 16.924], [-1.418, 6.158, 16.885], [1.502, 5.434, 16.86], [-6.507, 4.694, 16.904], [-3.599, 3.979, 16.888], [-0.681, 3.242, 16.862], [2.24, 2.512, 16.848], [0.054, 0.328, 16.848], [-7.475, 12.226, 18.626], [-8.934, 7.129, 18.641], [-9.661, 10.041, 18.627], [-6.75, 9.313, 18.641], [-3.839, 8.585, 18.662], [-0.925, 7.856, 18.668], [-2.381, 2.758, 18.642], [-6.024, 6.4, 18.662], [-3.11, 5.67, 18.667], [-0.196, 4.944, 18.643], [2.719, 4.215, 18.625], [0.534, 2.031, 18.627], [-6.259, 11.01, 18.638], [-7.718, 5.91, 18.663], [-8.444, 8.824, 18.636], [-5.533, 8.096, 18.664], [-2.62, 7.367, 18.667], [0.293, 6.638, 18.644], [-1.162, 1.54, 18.629], [-4.805, 5.182, 18.665], [-1.892, 4.454, 18.645], [1.023, 3.726, 18.628], [-9.171, 11.736, 18.624], [-11.357, 9.552, 18.624], [-7.959, 10.524, 20.404], [-5.05, 9.798, 20.429], [-10.144, 8.339, 20.408], [-7.235, 7.613, 20.426], [-4.322, 6.884, 20.431], [-1.407, 6.153, 20.428], [1.506, 5.429, 20.412], [-6.506, 4.697, 20.436], [-3.591, 3.97, 20.43], [-0.681, 3.245, 20.412], [2.236, 2.513, 20.398], [0.051, 0.328, 20.403], [-7.478, 12.224, 22.17], [-8.935, 7.126, 22.196], [-9.663, 10.039, 22.171], [-6.75, 9.311, 22.195], [-3.837, 8.585, 22.214], [-0.924, 7.857, 22.213], [-2.381, 2.76, 22.196], [-6.022, 6.399, 22.216], [-3.109, 5.673, 22.215], [-0.195, 4.946, 22.195], [2.719, 4.216, 22.173], [0.532, 2.03, 22.172], [-6.26, 11.008, 22.191], [-7.717, 5.91, 22.211], [-8.445, 8.822, 22.191], [-5.532, 8.095, 22.213], [-2.618, 7.368, 22.217], [0.294, 6.641, 22.2], [-1.163, 1.543, 22.172], [-4.803, 5.182, 22.216], [-1.89, 4.457, 22.198], [1.022, 3.728, 22.174], [-9.172, 11.736, 22.17], [-11.359, 9.551, 22.172], [-7.962, 10.529, 23.954], [-5.047, 9.796, 23.983], [-10.151, 8.339, 23.951], [-7.238, 7.616, 23.99], [-4.322, 6.885, 24.003], [-1.4, 6.152, 23.996], [1.514, 5.427, 23.959], [-6.505, 4.699, 24.004], [-3.592, 3.973, 23.99], [-0.678, 3.239, 23.957], [2.232, 2.511, 23.926], [0.047, 0.327, 23.91]]}}, {"contact_face": "(10-11)", "contact_strains_percent": [2.9, -4.2], "area_angstrom2": 95.5, "formula": "Al44B84Hf43Sb40", "electron_barrier_eV": 0.7, "hole_barrier_eV": 0.87, "interface_energy_J_per_m2": 2.44, "k_mesh": [4, 2, 1], "largest_force_eV_per_angstrom": 0.063, "relaxation_settled": true, "thickest_mixed_layer_angstrom": 0.4, "contact_atoms": 127, "contact_atoms_over_3.6_angstrom_from_the_semiconductors": 85, "structure_from_the_learned_potential": {"lattice_angstrom": [[4.37, 4.37, 0.0], [-13.11, 8.74, 0.0], [4.473, -2.404, 38.575]], "species": ["B", "B", "B", "B", "B", "B", "B", "Hf", "Hf", "Hf", "Hf", "Hf", "Hf", "Hf", "B", "B", "B", "B", "B", "B", "B", "B", "B", "B", "B", "B", "B", "B", "Hf", "Hf", "Hf", "Hf", "Hf", "Hf", "Hf", "B", "B", "B", "B", "B", "B", "B", "Al", "Al", "Al", "Al", "Al", "Sb", "Sb", "Sb", "Sb", "Sb", "Al", "Al", "Al", "Al", "Al", "Sb", "Sb", "Sb", "Sb", "Sb", "Al", "Al", "Al", "Al", "Al", "Sb", "Sb", "Sb", "Sb", "Sb", "Al", "Al", "Al", "Al", "Al", "Sb", "Sb", "Sb", "Sb", "Sb", "Al", "Al", "Al", "Al", "Al", "Sb", "Sb", "Sb", "Sb", "Sb", "Al", "Al", "Al", "Al", "Al", "Sb", "Sb", "Sb", "Sb", "Sb", "Al", "Al", "Al", "Al", "Al", "Sb", "Sb", "Sb", "Sb", "Sb", "Al", "Al", "Al", "Al", "Al", "Sb", "Sb", "Sb", "Sb", "Sb", "Al", "Hf", "Al", "Al", "Al", "B", "B", "B", "B", "B", "B", "B", "Hf", "Hf", "Hf", "Hf", "Hf", "Hf", "Hf", "B", "B", "B", "B", "B", "B", "B", "B", "B", "B", "B", "B", "B", "B", "Hf", "Hf", "Hf", "Hf", "Hf", "Hf", "Hf", "B", "B", "B", "B", "B", "B", "B", "B", "B", "B", "B", "B", "B", "B", "Hf", "Hf", "Hf", "Hf", "Hf", "Hf", "Hf", "B", "B", "B", "B", "B", "B", "B", "B", "B", "B", "B", "B", "B", "B", "Hf", "Hf", "Hf", "Hf", "Hf", "Hf", "Hf", "B", "B", "B", "B", "B", "B", "B"], "cartesian_positions_angstrom": [[0.171, 4.547, -15.853], [-4.823, 8.921, -15.853], [-6.068, 4.554, -15.848], [3.295, 4.552, -15.848], [-11.066, 8.926, -15.845], [-2.949, 4.557, -15.845], [-7.94, 8.925, -15.846], [-6.253, 7.019, -15.532], [1.868, 2.646, -15.522], [-1.263, 2.646, -15.517], [-3.122, 7.018, -15.511], [-0.006, 7.023, -15.487], [-9.375, 7.021, -15.485], [-8.116, 11.389, -15.48], [-3.311, 9.468, -15.162], [1.678, 5.101, -15.156], [-1.422, 5.103, -15.15], [-9.539, 9.466, -15.146], [-6.423, 9.484, -15.137], [-4.555, 5.111, -15.135], [0.436, 0.738, -15.135], [-7.735, 6.226, -13.772], [-9.627, 10.606, -13.758], [-2.753, 1.863, -13.747], [-1.499, 6.24, -13.737], [-6.485, 10.614, -13.682], [-4.628, 6.239, -13.648], [0.359, 1.866, -13.646], [0.172, 4.338, -13.385], [-4.817, 8.711, -13.379], [-7.915, 8.723, -13.37], [-2.927, 4.364, -13.364], [3.261, 4.364, -13.355], [-11.064, 8.749, -13.34], [-6.094, 4.372, -13.334], [-6.218, 6.825, -13.158], [1.883, 2.442, -13.136], [-1.225, 2.452, -13.113], [-3.11, 6.812, -13.099], [-9.292, 6.796, -12.964], [-8.139, 11.195, -12.96], [0.024, 6.804, -12.947], [-7.564, 6.371, -11.557], [-9.816, 10.764, -11.54], [-2.622, 2.027, -11.532], [-1.653, 6.414, -11.526], [-6.515, 10.766, -11.467], [-2.152, 8.692, -10.094], [2.282, 4.207, -10.088], [-10.882, 8.719, -10.073], [-6.679, 8.54, -10.031], [-2.256, 4.274, -10.037], [0.022, 4.327, -8.57], [-4.387, 8.679, -8.571], [0.03, 0.104, -8.504], [-4.403, 4.458, -8.457], [-8.775, 8.758, -8.416], [0.01, 2.229, -6.935], [-8.747, 6.507, -6.983], [-8.738, 10.993, -6.967], [0.001, 6.552, -7.023], [-4.373, 6.596, -6.921], [-6.555, 10.925, -5.408], [-2.185, 6.555, -5.408], [-6.555, 6.555, -5.408], [2.185, 2.185, -5.408], [-2.185, 2.185, -5.408], [-10.925, 8.74, -3.863], [-6.555, 4.37, -3.863], [-6.555, 8.74, -3.863], [2.185, 4.37, -3.863], [-2.185, 4.37, -3.863], [-4.37, 8.74, -2.318], [0.0, 4.37, -2.318], [-4.37, 4.37, -2.318], [-8.74, 8.74, -2.318], [-8.74, 13.11, -2.318], [-8.74, 6.555, -0.772], [0.0, 6.555, -0.772], [-4.37, 6.555, -0.772], [-8.74, 10.925, -0.772], [0.0, 2.185, -0.772], [-2.185, 6.555, 0.772], [2.185, 2.185, 0.772], [-2.185, 2.185, 0.772], [-6.555, 6.555, 0.772], [-6.555, 10.925, 0.772], [-6.555, 4.37, 2.318], [2.185, 4.37, 2.318], [-2.185, 4.37, 2.318], [-6.555, 8.74, 2.318], [-10.925, 8.74, 2.318], [0.0, 4.37, 3.863], [-8.74, 8.74, 3.863], [-8.74, 13.11, 3.863], [-4.37, 4.37, 3.863], [-4.37, 8.74, 3.863], [0.0, 6.555, 5.408], [-8.74, 10.925, 5.408], [0.0, 2.185, 5.408], [-4.37, 6.555, 5.408], [-8.74, 6.555, 5.408], [2.167, 2.18, 6.956], [-6.558, 6.571, 6.95], [-6.543, 10.929, 6.934], [-2.181, 2.133, 6.935], [-2.185, 6.562, 6.911], [-2.185, 4.368, 8.418], [-10.937, 8.722, 8.508], [-6.532, 4.361, 8.494], [-6.568, 8.756, 8.513], [2.104, 4.35, 8.539], [-4.366, 8.716, 10.024], [-8.788, 12.988, 10.036], [-4.3, 4.395, 10.027], [-8.76, 8.874, 10.061], [-0.12, 4.533, 10.098], [0.055, 2.181, 11.466], [-8.298, 6.658, 11.471], [-4.036, 6.502, 11.69], [-0.032, 6.706, 11.791], [-8.633, 10.936, 11.828], [-2.072, 4.055, 12.178], [-6.454, 4.599, 12.363], [-11.322, 9.105, 12.694], [-5.325, 9.088, 12.716], [2.839, 4.672, 12.722], [-3.636, 8.598, 14.2], [-6.755, 8.588, 14.224], [-4.914, 4.241, 14.222], [-9.892, 8.582, 14.236], [1.391, 4.217, 14.234], [-1.761, 4.198, 14.246], [-8.626, 12.984, 14.256], [-1.906, 6.64, 14.421], [-6.939, 11.055, 14.458], [-8.179, 6.677, 14.47], [-0.027, 2.299, 14.486], [-5.056, 6.669, 14.492], [-10.022, 11.053, 14.516], [-3.164, 2.293, 14.512], [-8.355, 9.138, 14.805], [-0.213, 4.762, 14.821], [-6.495, 4.795, 14.85], [-3.372, 4.771, 14.851], [-11.48, 9.173, 14.921], [-5.235, 9.162, 14.927], [2.9, 4.803, 14.94], [-0.302, 5.906, 16.28], [-3.432, 5.91, 16.277], [-8.419, 10.279, 16.285], [-6.564, 5.928, 16.292], [-5.302, 10.3, 16.305], [1.563, 1.561, 16.323], [-1.547, 1.562, 16.321], [-4.866, 3.998, 16.644], [-3.606, 8.369, 16.647], [-1.733, 4.004, 16.656], [-9.851, 8.376, 16.662], [-6.727, 8.377, 16.663], [1.396, 4.009, 16.673], [-8.596, 12.745, 16.676], [-1.913, 6.46, 16.978], [-6.908, 10.839, 16.996], [-5.036, 6.466, 16.997], [-8.158, 6.474, 17.002], [-3.163, 2.101, 17.005], [-10.023, 10.839, 17.013], [-0.036, 2.107, 17.02], [-3.237, 3.212, 18.433], [-11.349, 7.579, 18.439], [-0.112, 3.214, 18.445], [-1.986, 7.577, 18.427], [-8.228, 7.579, 18.441], [3.013, 3.21, 18.448], [-5.105, 7.577, 18.434], [-0.294, 5.674, 18.788], [-8.406, 10.042, 18.794], [-1.539, 1.304, 18.804], [-3.415, 5.671, 18.786], [-5.285, 10.041, 18.797], [-11.528, 10.043, 18.804], [-6.536, 5.669, 18.79], [-1.72, 3.759, 19.151], [-9.834, 8.127, 19.153], [1.404, 3.76, 19.16], [-4.842, 3.758, 19.147], [-6.711, 8.126, 19.153], [-8.584, 12.498, 19.163], [-3.59, 8.125, 19.15], [-1.794, 4.863, 20.566], [-9.908, 9.23, 20.573], [1.331, 4.862, 20.576], [-4.915, 4.862, 20.576], [-6.784, 9.229, 20.573], [0.082, 0.491, 20.582], [-3.662, 9.229, 20.579], [-3.221, 2.949, 20.924], [-6.964, 11.687, 20.929], [-0.096, 2.949, 20.935], [-1.969, 7.319, 20.931], [-8.212, 7.316, 20.932], [-10.084, 11.689, 20.934], [-5.088, 7.318, 20.93], [-0.276, 5.409, 21.281], [-8.392, 9.776, 21.284], [-1.522, 1.039, 21.296], [-3.4, 5.408, 21.288], [-5.266, 9.775, 21.293], [-11.515, 9.779, 21.295], [-6.519, 5.408, 21.296]]}, "structure_relaxed_in_r2scan": {"lattice_angstrom": [[4.37, 4.37, 0.0], [-13.11, 8.74, 0.0], [4.481, -2.399, 38.624]], "species": ["B", "B", "B", "B", "B", "B", "B", "Hf", "Hf", "Hf", "Hf", "Hf", "Hf", "Hf", "B", "B", "B", "B", "B", "B", "B", "B", "B", "B", "B", "B", "B", "B", "Hf", "Hf", "Hf", "Hf", "Hf", "Hf", "Hf", "B", "B", "B", "B", "B", "B", "B", "Al", "Al", "Al", "Al", "Al", "Sb", "Sb", "Sb", "Sb", "Sb", "Al", "Al", "Al", "Al", "Al", "Sb", "Sb", "Sb", "Sb", "Sb", "Al", "Al", "Al", "Al", "Al", "Sb", "Sb", "Sb", "Sb", "Sb", "Al", "Al", "Al", "Al", "Al", "Sb", "Sb", "Sb", "Sb", "Sb", "Al", "Al", "Al", "Al", "Al", "Sb", "Sb", "Sb", "Sb", "Sb", "Al", "Al", "Al", "Al", "Al", "Sb", "Sb", "Sb", "Sb", "Sb", "Al", "Al", "Al", "Al", "Al", "Sb", "Sb", "Sb", "Sb", "Sb", "Al", "Al", "Al", "Al", "Al", "Sb", "Sb", "Sb", "Sb", "Sb", "Al", "Hf", "Al", "Al", "Al", "B", "B", "B", "B", "B", "B", "B", "Hf", "Hf", "Hf", "Hf", "Hf", "Hf", "Hf", "B", "B", "B", "B", "B", "B", "B", "B", "B", "B", "B", "B", "B", "B", "Hf", "Hf", "Hf", "Hf", "Hf", "Hf", "Hf", "B", "B", "B", "B", "B", "B", "B", "B", "B", "B", "B", "B", "B", "B", "Hf", "Hf", "Hf", "Hf", "Hf", "Hf", "Hf", "B", "B", "B", "B", "B", "B", "B", "B", "B", "B", "B", "B", "B", "B", "Hf", "Hf", "Hf", "Hf", "Hf", "Hf", "Hf", "B", "B", "B", "B", "B", "B", "B"], "cartesian_positions_angstrom": [[0.168, 4.552, -15.88], [-4.828, 8.924, -15.868], [-6.074, 4.559, -15.874], [3.29, 4.558, -15.873], [-11.074, 8.937, -15.874], [-2.955, 4.566, -15.873], [-7.946, 8.934, -15.864], [-6.261, 7.024, -15.541], [1.858, 2.649, -15.543], [-1.266, 2.652, -15.532], [-3.129, 7.018, -15.528], [-0.007, 7.023, -15.504], [-9.373, 7.021, -15.497], [-8.116, 11.39, -15.491], [-3.314, 9.463, -15.173], [1.678, 5.104, -15.179], [-1.429, 5.108, -15.169], [-9.549, 9.47, -15.16], [-6.428, 9.484, -15.148], [-4.558, 5.107, -15.147], [0.43, 0.738, -15.149], [-7.735, 6.227, -13.777], [-9.643, 10.614, -13.765], [-2.756, 1.868, -13.754], [-1.507, 6.244, -13.752], [-6.492, 10.618, -13.669], [-4.632, 6.238, -13.687], [0.35, 1.874, -13.688], [0.173, 4.338, -13.419], [-4.815, 8.704, -13.396], [-7.921, 8.715, -13.394], [-2.923, 4.354, -13.393], [3.253, 4.368, -13.381], [-11.065, 8.745, -13.376], [-6.096, 4.362, -13.364], [-6.217, 6.812, -13.176], [1.866, 2.446, -13.155], [-1.227, 2.448, -13.135], [-3.123, 6.801, -13.11], [-9.293, 6.794, -12.965], [-8.152, 11.194, -12.962], [0.017, 6.802, -12.961], [-7.524, 6.362, -11.573], [-9.873, 10.769, -11.556], [-2.617, 2.026, -11.557], [-1.677, 6.406, -11.544], [-6.522, 10.742, -11.476], [-2.154, 8.659, -10.053], [2.327, 4.215, -10.055], [-10.856, 8.69, -10.047], [-6.687, 8.525, -9.99], [-2.246, 4.253, -10.015], [0.039, 4.303, -8.571], [-4.389, 8.651, -8.553], [0.063, 0.105, -8.476], [-4.391, 4.45, -8.443], [-8.766, 8.753, -8.385], [0.016, 2.232, -6.914], [-8.746, 6.493, -6.97], [-8.741, 10.99, -6.942], [0.002, 6.535, -7.013], [-4.372, 6.582, -6.897], [-6.555, 10.925, -5.408], [-2.185, 6.555, -5.408], [-6.555, 6.555, -5.408], [2.185, 2.185, -5.408], [-2.185, 2.185, -5.408], [-10.925, 8.74, -3.863], [-6.555, 4.37, -3.863], [-6.555, 8.74, -3.863], [2.185, 4.37, -3.863], [-2.185, 4.37, -3.863], [-4.37, 8.74, -2.318], [0.0, 4.37, -2.318], [-4.37, 4.37, -2.318], [-8.74, 8.74, -2.318], [-8.74, 13.11, -2.318], [-8.74, 6.555, -0.772], [0.0, 6.555, -0.772], [-4.37, 6.555, -0.772], [-8.74, 10.925, -0.772], [0.0, 2.185, -0.772], [-2.185, 6.555, 0.772], [2.185, 2.185, 0.772], [-2.185, 2.185, 0.772], [-6.555, 6.555, 0.772], [-6.555, 10.925, 0.772], [-6.555, 4.37, 2.318], [2.185, 4.37, 2.318], [-2.185, 4.37, 2.318], [-6.555, 8.74, 2.318], [-10.925, 8.74, 2.318], [0.0, 4.37, 3.863], [-8.74, 8.74, 3.863], [-8.74, 13.11, 3.863], [-4.37, 4.37, 3.863], [-4.37, 8.74, 3.863], [0.0, 6.555, 5.408], [-8.74, 10.925, 5.408], [0.0, 2.185, 5.408], [-4.37, 6.555, 5.408], [-8.74, 6.555, 5.408], [2.169, 2.181, 6.964], [-6.556, 6.543, 6.968], [-6.545, 10.922, 6.94], [-2.178, 2.127, 6.932], [-2.185, 6.569, 6.913], [-2.181, 4.364, 8.38], [-10.967, 8.716, 8.495], [-6.521, 4.337, 8.515], [-6.577, 8.743, 8.497], [2.119, 4.357, 8.528], [-4.376, 8.72, 10.017], [-8.789, 12.987, 10.062], [-4.245, 4.353, 10.044], [-8.787, 8.877, 10.051], [-0.135, 4.513, 10.082], [0.121, 2.178, 11.446], [-8.295, 6.632, 11.436], [-4.121, 6.505, 11.676], [-0.059, 6.648, 11.799], [-8.633, 10.93, 11.812], [-2.078, 3.981, 12.158], [-6.454, 4.606, 12.387], [-11.334, 9.087, 12.708], [-5.336, 9.118, 12.721], [2.85, 4.705, 12.743], [-3.637, 8.621, 14.203], [-6.754, 8.597, 14.219], [-4.917, 4.258, 14.236], [-9.894, 8.596, 14.237], [1.387, 4.228, 14.229], [-1.775, 4.223, 14.243], [-8.628, 13.002, 14.256], [-1.916, 6.657, 14.416], [-6.938, 11.058, 14.435], [-8.159, 6.686, 14.485], [-0.043, 2.318, 14.493], [-5.051, 6.674, 14.497], [-10.031, 11.062, 14.512], [-3.158, 2.29, 14.52], [-8.358, 9.141, 14.825], [-0.219, 4.758, 14.844], [-6.492, 4.802, 14.857], [-3.373, 4.768, 14.866], [-11.486, 9.183, 14.928], [-5.232, 9.172, 14.925], [2.898, 4.803, 14.945], [-0.307, 5.906, 16.277], [-3.43, 5.907, 16.284], [-8.42, 10.286, 16.275], [-6.561, 5.932, 16.294], [-5.3, 10.301, 16.299], [1.564, 1.559, 16.321], [-1.548, 1.557, 16.319], [-4.865, 4.003, 16.648], [-3.613, 8.38, 16.644], [-1.739, 4.006, 16.656], [-9.848, 8.382, 16.658], [-6.733, 8.384, 16.654], [1.388, 4.012, 16.664], [-8.605, 12.754, 16.673], [-1.912, 6.46, 16.983], [-6.909, 10.84, 16.989], [-5.031, 6.46, 17.005], [-8.157, 6.474, 17.009], [-3.166, 2.1, 17.002], [-10.02, 10.836, 17.009], [-0.035, 2.102, 17.028], [-3.239, 3.212, 18.441], [-11.353, 7.584, 18.442], [-0.113, 3.217, 18.45], [-1.988, 7.583, 18.44], [-8.23, 7.584, 18.444], [3.01, 3.214, 18.452], [-5.104, 7.582, 18.439], [-0.293, 5.67, 18.802], [-8.402, 10.039, 18.801], [-1.538, 1.302, 18.816], [-3.412, 5.668, 18.801], [-5.284, 10.042, 18.804], [-11.527, 10.04, 18.813], [-6.534, 5.668, 18.802], [-1.718, 3.757, 19.161], [-9.835, 8.128, 19.159], [1.408, 3.755, 19.17], [-4.846, 3.759, 19.162], [-6.706, 8.123, 19.16], [-8.584, 12.501, 19.167], [-3.587, 8.124, 19.162], [-1.794, 4.872, 20.586], [-9.907, 9.242, 20.586], [1.331, 4.871, 20.595], [-4.916, 4.873, 20.594], [-6.782, 9.24, 20.586], [0.083, 0.501, 20.595], [-3.661, 9.239, 20.596], [-3.219, 2.956, 20.951], [-6.961, 11.696, 20.952], [-0.098, 2.957, 20.951], [-1.968, 7.332, 20.964], [-8.209, 7.326, 20.943], [-10.081, 11.699, 20.952], [-5.086, 7.328, 20.951], [-0.274, 5.415, 21.3], [-8.386, 9.783, 21.297], [-1.519, 1.043, 21.318], [-3.395, 5.413, 21.311], [-5.262, 9.783, 21.311], [-11.512, 9.783, 21.318], [-6.518, 5.414, 21.324]]}}], "notes_on_the_results": {"notes": ["in cells 1 and 3 the two interfaces together are rich in the semiconductor's anions, as the search could choose among a face's endings and add atoms; a real contact with fewer to draw on could have another barrier", "the search could add or remove atoms at the chemical potentials given, as if from a reservoir, and the interface energy includes what that gained; had the two crystals been their only source, with pure elements left over, the same cells would give 3.15 J/m², or less if those elements reacted in turn"]}, "run_times": ["structure search with the learned potential PET-MAD, 6 runs (123 to 265 atoms): 440 to 1,326 s each on 16 vCPUs (AMD EPYC, Intel Xeon).", "r²SCAN relaxation in our DFT code (265 atoms): 346 s on 60 vCPUs (AMD EPYC).", "r²SCAN single point in our DFT code (265 atoms): 1,011 s on 60 vCPUs (Intel Xeon).", "r²SCAN relaxation in our DFT code, 3 runs (211 to 243 atoms): 249 to 1,407 s each on 16 vCPUs (AMD EPYC, Intel Xeon).", "r²SCAN single point in our DFT code, 2 runs (240 to 243 atoms): 170 to 252 s each on 60 vCPUs (AMD EPYC).", "r²SCAN single point in our DFT code (211 atoms): 394 s on 16 vCPUs (AMD EPYC)."]}